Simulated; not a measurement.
{"formula": "La2AgAl3", "space_group": "Fmmm", "property": "plasma frequency and Fermi velocity", "method": {"name": "r²SCAN", "program": "The DFT code and BoltzTraP2 26.3.1", "known_error": "In our tests on 28 metals, its plasma frequencies missed the measured ones by 13% in the median and were mostly too high, most of all in the magnets Fe and FeSn, at 1.7 and 2.6 times the measured."}, "notes": ["BoltzTraP2 interpolated the bands from 5680 irreducible k-points. The sums over the Fermi surface are at 300 K, without spin–orbit coupling. The plasma frequency is Drude's, unscreened. All electrons are taken to have one mean free path λ, which isn't calculated. Correlations that make electrons heavier are left out."], "caution": "The crystal's structure or ground state is in some doubt; see the notes after the results.", "structure": {"cell": {"a": 8.094, "b": 9.276, "c": 16.066}, "sites": [["La", "8f", 0.25, 0.25, 0.25], ["La", "8g", 0.2403, 0, 0], ["Ag", "8i", 0, 0, 0.1682], ["Al", "8i", 0, 0, 0.336], ["Al", "16m", 0, 0.2449, 0.417]], "relaxed_in": "r²SCAN", "starting_structure": "a calculated one from the Alexandria database"}, "values": {"plasma_frequency_eV": 2.74, "rms_fermi_velocity_1e5_m_per_s": 3.03, "resistivity_times_mean_free_path_1e-16_ohm_m2": 21.8, "lowest_plasma_frequency_eV": 2.49, "highest_plasma_frequency_eV": 2.86, "resistivity_times_mean_free_path_along_best_axis_1e-16_ohm_m2": 18.3, "resistivity_times_mean_free_path_along_worst_axis_1e-16_ohm_m2": 29.8}, "ground_state": {"method": "r²SCAN", "program": "dft", "energy_above_hull_meV_per_atom": 42, "magnetic_order": "none"}, "notes_on_the_results": {"notes": ["The plasma frequency is 2.86 eV along a, 2.84 along b and 2.49 along c, with a root mean square of 2.74. On their own k-mesh, these sums have 0.79 states per eV and atom at the Fermi level.", "The resistivity times λ is 18.3 × 10⁻¹⁶ Ω m² along a, 20.3 along b and 29.8 along c, with a harmonic mean of 21.8.", "The remaining notes are on the crystal's structure and ground state.", "Another structure of this formula, one built by analogy with a form of Sr₂AgAl₃, in space group Cm, lies 29 meV per atom below the crystal."]}, "run_times": {"this_property": ["r²SCAN single point with band energies, 15 runs (12 atoms, 189 k-points): from 16 s (bands at 129 k-points) to 2.1 min (bands at 1,420 k-points) on 16 vCPUs (Intel Xeon), summing to 16 min.", "BoltzTraP2, band interpolation and Boltzmann transport, 5 runs (12 atoms): from 3 s (8 bands, 54 irreducible k-points) to 24 s (9 bands, 2,116 irreducible k-points) on 4 vCPUs (Intel Xeon), summing to 38 s.", "BoltzTraP2, band interpolation and Boltzmann transport (12 atoms, 9 bands, 5,680 irreducible k-points): 1.9 min on 32 vCPUs (AMD EPYC).", "Together these used 5.2 vCPU-hours."]}}